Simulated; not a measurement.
{"formula": "Na2BaSi2O6", "space_group": "P2_1", "property": "Seebeck coefficient against doping and temperature", "of": {"carriers": "electrons"}, "method": {"name": "Boltzmann equation at a constant relaxation time, on r²SCAN's bands with spin–orbit coupling", "program": "The DFT code and BoltzTraP2 26.3.1", "known_error": "In our only tests with gaps over 1 eV in r²SCAN, on three oxides and TiCoSb, whose gaps reach 2.2 eV, it fell short of all 14 measured coefficients, typically by a third. Our checks add no k-points between the lines that a note describes, so a value can occasionally be off by several times what they show, above all where many bands cross near an edge, as in a supercell."}, "notes": ["Each mass is that of one parabolic band with as many electrons and the same conductivity or Seebeck coefficient.", "The values without an axis are for grains of all orientations side by side. In so low a symmetry the axes are the conductivity's principal ones, which are found anew at each doping and temperature.", "While one sign of carrier conducts, the coefficient depends on how the relaxation time changes with energy, and not on its length. The second set of values has scattering in proportion to the density of states, which in doped crystals missed measurements by more, nearly always falling short, and sometimes had the wrong sign.", "The highest power factor is sought among the dopings of 10¹⁷ to 10²¹ per cm³ that give the coefficient the carriers' own sign, and leave the Fermi level within 0.5 eV of the gap.", "Doping only moves the Fermi level in the static crystal's bands, which is crude at 10²¹ per cm³. Phonon drag and polarons are left out, and whether the crystal can be so doped or so heated isn't calculated.", "The remaining notes are on the crystal's structure and ground state.", "The gap in r²SCAN is typically 20 to 30% too narrow, by our tests."], "caution": "Some of these results are doubtful; see the notes after them.", "values": {"net_doping_per_cm3": [1e+18, 1e+19, 1e+20, 1e+21], "seebeck_coefficient_microvolt_per_K": {"300 K": [-394, -204, -64, null], "600 K": [-484, -288, -116, null], "900 K": [-536, -339, -156, null]}, "seebeck_coefficient_with_scattering_by_density_of_states_microvolt_per_K": {"300 K": [-349, -164, -40, null], "600 K": [-437, -243, -81, null], "900 K": [-487, -291, -113, null]}, "seebeck_coefficient_by_axis_microvolt_per_K": {"best conducting": {"300 K": [-394, -204, -64, null], "600 K": [-485, -289, -118, null], "900 K": [-540, -343, -162, null]}, "second": {"300 K": [-394, -204, -63, null], "600 K": [-484, -289, -117, null], "900 K": [-536, -340, -156, null]}, "third": {"300 K": [-394, -204, -63, null], "600 K": [-483, -288, -114, null], "900 K": [-532, -335, -149, null]}}, "conductivity_over_relaxation_time_1e18_per_ohm_m_s": {"300 K": [0.06, 0.6, 5.7, null], "600 K": [0.058, 0.58, 5.6, null], "900 K": [0.057, 0.56, 5.4, null]}, "conductivity_over_relaxation_time_by_axis_1e18_per_ohm_m_s": {"best conducting": {"300 K": [0.061, 0.61, 5.9, null], "600 K": [0.06, 0.6, 5.8, null], "900 K": [0.059, 0.58, 5.7, null]}, "second": {"300 K": [0.06, 0.59, 5.7, null], "600 K": [0.058, 0.58, 5.6, null], "900 K": [0.056, 0.56, 5.4, null]}, "third": {"300 K": [0.059, 0.59, 5.6, null], "600 K": [0.057, 0.57, 5.5, null], "900 K": [0.055, 0.55, 5.2, null]}}, "fermi_level_above_the_conduction_band_bottom_eV": {"300 K": [-0.05, 0.02, 0.16, null], "600 K": [-0.16, -0.04, 0.15, null], "900 K": [-0.29, -0.11, 0.12, null]}, "conductivity_mass_in_electron_masses": {"300 K": [0.47, 0.47, 0.49, null], "600 K": [0.48, 0.48, 0.5, null], "900 K": [0.5, 0.5, 0.52, null]}, "seebeck_mass_in_electron_masses": {"300 K": [0.46, 0.46, 0.47, null], "600 K": [0.46, 0.46, 0.47, null], "900 K": [0.46, 0.46, 0.46, null]}, "highest_power_factor_over_relaxation_time_1e10_W_per_m_K2_s": {"300 K": 2.8, "600 K": 7.7, "900 K": 13}, "doping_at_that_power_factor_per_cm3": {"300 K": 3e+19, "600 K": 7e+19, "900 K": 1e+20}, "seebeck_coefficient_at_that_power_factor_microvolt_per_K": {"300 K": -132, "600 K": -136, "900 K": -145}, "gap_of_these_bands_eV": 5.03}, "structure": {"cell": {"a": 5.708, "b": 4.77, "c": 11.366, "beta": 91.47}, "sites": [["Na", "2a", 0.1818, -0.0022, 0.4851], ["Na", "2a", 0.3006, 0.5, 0.3211], ["Ba", "2a", 0.2518, 1.0121, 0.0971], ["Si", "2a", 0.2206, 0.9488, 0.8042], ["Si", "2a", 0.3218, 0.4567, 0.652], ["O", "2a", 0.0128, 0.5282, 0.1276], ["O", "2a", 0.1739, 0.6247, 0.7549], ["O", "2a", 0.2248, 0.5182, 0.5214], ["O", "2a", 0.2532, 0.1224, 0.679], ["O", "2a", 0.4024, 0.002, 0.3221], ["O", "2a", 0.4572, 0.9756, 0.8826]], "relaxed_in": "r²SCAN", "starting_structure": "a measured one from the Crystallography Open Database"}, "ground_state": {"method": "r²SCAN", "program": "dft", "energy_above_hull_meV_per_atom": 8, "magnetic_order": "none"}, "notes_on_the_results": {"notes": ["The bands have a gap of 5.03 eV, against a gap of 5.03 eV without spin–orbit coupling.", "Within 0.3 eV of their bottom, the conduction bands have minima at Γ (one valley).", "The sums count the calculated bands' states within 1.2 eV of the band edges, with BoltzTraP2's limit on the Fermi function's argument (fd._FD_XMAX) set to 60. For the second set, our script finds the mean squared velocity at each energy in bins of 0.005 meV, on up to eight randomly shifted k-meshes.", "BoltzTraP2 interpolated the bands from 764 k-points that symmetry leaves distinct, and misses further points near the edges by about 1 meV. The crystal's lattice planes lie up to 11.4 Å apart, so each k-point near a band edge was put on a line of 16 across the zone, at right angles to those planes. As a check, the sums were repeated with lines of half as many, and with a Fourier series that is smoother from one line to the next, each time with other random shifts. That changes the given tables of Seebeck coefficients and conductivities by 1% or less, with a coefficient's size taken as at least 86 μV/K and at most 500.", "A null Seebeck coefficient at one doping is where the Fermi level would lie over 0.5 eV beyond the gap, which wasn't calculated."]}, "run_times": {"this_property": ["r²SCAN+SOC single point with band energies, 3 runs (22 atoms, 32 k-points): from 31 s (bands at 39 k-points) to 89 s (bands at 102 k-points) on 16 vCPUs (AMD EPYC), summing to 2.8 min.", "r²SCAN+SOC single point with band energies, 3 runs (22 atoms, 32 k-points, bands at 207 k-points): 2.9 to 3.6 min each on 16 vCPUs (Intel Xeon), summing to 9.7 min.", "BoltzTraP2, band interpolation and Boltzmann transport, 3 runs (22 atoms, 32 bands): from 35 s (388 irreducible k-points) to 49 s (764 irreducible k-points) on 4 vCPUs (Intel Xeon), summing to 2.2 min.", "BoltzTraP2, band interpolation and search for valleys (22 atoms, 32 bands, 149 irreducible k-points): 3 s on 4 vCPUs (AMD EPYC).", "Together these used 3.5 vCPU-hours."]}}